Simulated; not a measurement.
{"material": "amorphous SiO₂/largely crystalline HfO₂ with an oxide layer of 75% W and 25% Rb", "family": "dipole layers between amorphous silica and largely crystalline hafnia", "design": {"dopant": "W", "codopant": "Rb", "share": 25}, "added_cations_1e14_per_cm2": {"Rb": 1.81, "W": 5.44}, "method": "Learned potentials made this structure. NEP89 quenched the two films, and PET-MAD relaxed them, and then, with every mass set to 25 u, melted the middle of the stack at 5000 K, held it at 3200 K for 4.5 ps, cooled it to 1400 K in 9 ps and then to 100 K, and relaxed it. r²SCAN at 500 eV (PAW, Γ point, dipole correction) then relaxed it for up to 12 steps, towards 0.12 eV/Å. Atoms tagged 0 stayed where the potentials put them, and those tagged 2 moved as one body. The undoped stacks' and crystalline oxides' values were calculated beforehand in the DFT code, with the same PAW files. A threshold shift is the vacuum step of a blank, which is the same stack with a layer of HfO₂, less this stack's.", "check_against_measurements": "This method missed its check: for six elements, differences between mean shifts were 0.32 V off, where 0.25 was allowed and predicting no change gives 0.44. That supports a large change's direction, and not its size. The other quantities are unchecked. No measured shift was compared for Rb. No measured shift was compared for W.", "limits": "There is no silicon channel, gate metal or fixed charge, and the layer was put at the interface by hand. The potentials have no explicit long-range electrostatics. PET-MAD's energies favour large dipoles more than r²SCAN's do, so it probably exaggerates differences between layers. The slab's free faces can set its gap. The melt's height is fixed by an assumed volume for each oxide, which the added thickness mostly repeats.", "note": "This is one small glass. Its step scatters from glass to glass by 0.6 to 1.2 V, depending on the layer, so only the mean of many is a prediction. A state's shares are as the DFT code divides it among the atoms, and another division would give other shares.", "zero_of_the_shifts": "The blank only adds HfO₂ to HfO₂, which should shift nothing, yet its vacuum step lies 0.26 ± 0.05 V from that of the stack with no layer, for an unknown cause. So the zero of these shifts is unsure by about that much, and those from the blank were mostly more negative than the measured ones.", "threshold_shift_of_all_cells_V": {"mean": -0.943, "standard_error": 0.091, "cells": 125, "mean_from_the_stack_with_no_layer": -0.665}, "r2SCAN": {"vacuum_step_hafnia_less_silica_eV": 0.727, "slab_gap_eV": 3.14, "highest_filled_state_shares": {"O": 0.95, "Si": 0.0, "Hf": 0.04, "W": 0.0, "Rb": 0.0}, "lowest_empty_state_shares": {"O": 0.38, "Si": 0.01, "Hf": 0.04, "W": 0.57, "Rb": 0.0}, "threshold_shift_V": -1.993, "largest_force_left_eV_per_angstrom": 0.103, "dopants": {"Rb": {"effective_coordination_number": 6.16, "oxygen_bond_angstrom": 3.054, "share_of_its_oxygens_on_Si": 0.93, "share_of_its_oxygens_on_Hf": 0.14}, "W": {"effective_coordination_number": 4.92, "oxygen_bond_angstrom": 1.867, "share_of_its_oxygens_on_Si": 0.18, "share_of_its_oxygens_on_Hf": 0.64}}, "Si_O_Si_bridges": 41, "oxygens_on_one_Si": 14, "O_O_bonds": 0}, "structure_from_the_learned_potentials": {"cell_angstrom": [10.5, 10.5, 30.0], "elements": "O O Si O O O O O O Si Si O Si Si Si O O O Si O O O Si O O O Si Si O O Si O O O Si O Si O O Si O O O O O Si O Si O Si Si O O Si Si Si O O O O O Si O O O O Si Si O O O O Hf O O Hf Hf O O Hf O O O Hf O O O O O O O O O Hf O O O Hf Hf O O Hf O Hf O O Hf O Hf O Hf O O O Hf O Hf Hf O O O O O Hf Hf O Hf Hf Hf Hf O O O O O O Hf O O O O Hf O O O W O O O O W O O W O Rb O O O W O Rb W O O O O W O O O", "tags": "011110111000001011111011111000010110111000100010011000110110111011010101211221211111222112112222112221111222212121111222221121121111112211222222111111111111111111111111111", "positions_angstrom": [[4.499, 5.243, 7.985], [1.872, 2.528, 9.698], [5.743, 7.063, 11.326], [3.621, 7.638, 14.229], [2.739, 8.596, 11.979], [5.368, 9.921, 7.815], [5.321, 2.164, 11.865], [9.666, 0.611, 10.225], [10.047, 10.194, 12.776], [0.792, 3.009, 8.636], [7.914, 2.068, 6.361], [8.447, 5.785, 8.495], [2.76, 0.124, 5.621], [0.438, 2.083, 5.851], [7.694, 5.794, 9.951], [2.792, 8.955, 5.208], [7.036, 0.282, 12.361], [8.642, 8.899, 11.239], [7.973, 6.004, 12.799], [4.535, 6.423, 10.436], [0.726, 9.076, 10.426], [0.823, 3.657, 5.466], [3.941, 8.684, 13.048], [6.215, 0.916, 9.809], [8.284, 7.456, 13.417], [6.903, 7.23, 10.15], [8.86, 3.588, 20.239], [3.788, 9.513, 8.008], [1.086, 4.467, 7.917], [6.609, 2.054, 5.356], [2.963, 7.455, 6.038], [3.437, 5.227, 15.336], [4.731, 3.863, 5.731], [7.935, 2.431, 11.138], [4.889, 5.079, 9.564], [4.02, 1.155, 5.202], [1.68, 2.067, 11.249], [5.293, 8.349, 12.178], [4.516, 4.293, 13.124], [8.201, 5.135, 7.038], [9.337, 1.757, 5.608], [6.716, 5.608, 6.469], [0.162, 2.459, 11.731], [8.079, 3.522, 7.065], [2.84, 0.066, 7.24], [6.01, 0.874, 8.231], [6.484, 4.723, 9.702], [5.057, 2.26, 5.889], [9.622, 5.495, 6.267], [9.444, 2.163, 10.654], [6.642, 1.418, 11.326], [3.342, 8.028, 7.515], [1.396, 0.926, 5.161], [5.08, 5.308, 6.456], [2.248, 9.538, 10.774], [4.221, 3.341, 11.88], [7.493, 1.018, 7.552], [2.091, 0.534, 11.355], [8.622, 5.597, 11.281], [1.676, 6.366, 6.055], [2.677, 2.902, 12.165], [3.663, 6.846, 15.661], [9.833, 3.091, 9.37], [4.261, 6.503, 5.658], [3.338, 9.55, 9.569], [6.383, 6.01, 12.385], [0.707, 5.04, 6.405], [9.95, 9.794, 11.204], [0.707, 1.94, 7.433], [5.248, 6.966, 16.114], [5.08, 1.998, 7.502], [4.135, 3.909, 10.351], [9.123, 4.714, 23.3], [5.5, 7.46, 20.524], [9.736, 4.323, 16.107], [3.871, 2.127, 24.406], [7.371, 2.128, 24.408], [2.179, 1.178, 21.109], [5.62, 6.076, 24.781], [8.232, 9.434, 13.298], [3.083, 9.611, 18.68], [3.971, 1.57, 19.025], [9.265, 2.19, 20.96], [5.711, 3.064, 18.596], [0.367, 8.85, 23.024], [9.124, 3.272, 24.83], [3.871, 8.849, 23.021], [10.464, 7.045, 19.439], [4.459, 6.5, 18.397], [3.875, 6.128, 22.822], [9.943, 3.953, 19.132], [6.117, 2.062, 14.799], [7.366, 8.848, 23.023], [9.116, 9.962, 23.307], [7.369, 6.13, 22.822], [9.117, 0.828, 24.78], [4.225, 4.045, 19.547], [0.915, 5.37, 19.906], [5.619, 9.966, 23.31], [7.376, 3.599, 23.014], [2.12, 3.269, 24.824], [0.34, 0.846, 20.557], [8.81, 10.2, 18.454], [2.568, 0.995, 17.583], [2.552, 7.415, 16.675], [0.372, 6.13, 22.821], [5.624, 4.716, 23.299], [5.62, 0.831, 24.787], [0.368, 7.373, 24.41], [2.378, 6.892, 19.875], [3.87, 7.374, 24.41], [0.604, 9.45, 19.844], [9.115, 8.518, 24.835], [7.428, 3.14, 19.729], [1.699, 8.159, 18.357], [8.98, 10.185, 20.972], [7.196, 6.441, 20.727], [0.37, 2.126, 24.404], [2.119, 6.074, 24.777], [3.874, 3.598, 23.012], [2.12, 0.827, 24.777], [0.367, 0.879, 22.821], [4.363, 0.396, 16.492], [7.224, 1.2, 20.744], [7.366, 7.373, 24.411], [8.935, 4.926, 21.135], [0.42, 3.264, 17.42], [2.119, 9.961, 23.305], [5.009, 10.124, 19.221], [3.619, 2.563, 20.95], [5.535, 2.246, 21.104], [5.761, 5.028, 21.308], [7.343, 3.601, 17.077], [2.312, 4.454, 21.156], [3.877, 0.879, 22.823], [2.119, 8.517, 24.833], [4.137, 5.942, 20.43], [0.977, 1.686, 18.8], [7.367, 0.879, 22.824], [0.372, 3.599, 23.01], [5.616, 8.52, 24.839], [2.123, 4.713, 23.299], [9.12, 6.076, 24.779], [5.622, 3.274, 24.825], [9.054, 9.721, 15.332], [9.82, 10.23, 16.844], [8.488, 4.942, 13.913], [7.785, 7.698, 18.927], [4.779, 3.378, 16.816], [9.741, 1.53, 16.773], [4.591, 3.749, 15.023], [6.395, 1.048, 18.816], [10.203, 8.46, 17.657], [7.939, 4.737, 15.854], [7.638, 6.322, 16.602], [8.502, 8.903, 8.445], [4.073, 10.215, 13.588], [3.736, 2.238, 14.576], [5.84, 8.811, 17.967], [5.165, 0.558, 14.888], [1.199, 10.175, 16.781], [0.893, 4.467, 13.834], [9.306, 8.582, 19.626], [6.257, 4.601, 14.992], [1.516, 4.798, 18.182], [6.664, 5.521, 18.877], [6.451, 9.858, 14.798], [6.068, 7.008, 17.819], [1.961, 2.496, 16.498], [5.832, 10.136, 21.021], [8.797, 7.73, 21.144]]}, "structure_after_r2SCAN": {"cell_angstrom": [10.5, 10.5, 30.0], "elements": "O O Si O O O O O O Si Si O Si Si Si O O O Si O O O Si O O O Si Si O O Si O O O Si O Si O O Si O O O O O Si O Si O Si Si O O Si Si Si O O O O O Si O O O O Si Si O O O O Hf O O Hf Hf O O Hf O O O Hf O O O O O O O O O Hf O O O Hf Hf O O Hf O Hf O O Hf O Hf O Hf O O O Hf O Hf Hf O O O O O Hf Hf O Hf Hf Hf Hf O O O O O O Hf O O O O Hf O O O W O O O O W O O W O Rb O O O W O Rb W O O O O W O O O", "tags": "011110111000001011111011111000010110111000100010011000110110111011010101211221211111222112112222112221111222212121111222221121121111112211222222111111111111111111111111111", "positions_angstrom": [[4.499, 5.243, 7.985], [1.868, 2.543, 9.702], [5.789, 7.074, 11.266], [3.822, 7.512, 14.021], [2.752, 8.618, 11.963], [5.368, 9.921, 7.815], [5.326, 2.128, 11.818], [9.675, 0.643, 10.126], [10.118, 10.241, 12.64], [0.792, 3.009, 8.636], [7.914, 2.068, 6.361], [8.447, 5.785, 8.495], [2.76, 0.124, 5.621], [0.438, 2.083, 5.851], [7.693, 5.781, 9.921], [2.792, 8.955, 5.208], [7.097, 0.277, 12.316], [8.681, 8.903, 11.123], [8.115, 6.04, 12.706], [4.563, 6.367, 10.453], [0.776, 9.125, 10.337], [0.823, 3.657, 5.466], [4.038, 8.692, 12.952], [6.23, 0.896, 9.796], [8.542, 7.456, 13.326], [6.902, 7.217, 10.053], [9.216, 3.674, 19.93], [3.788, 9.513, 8.008], [1.086, 4.467, 7.917], [6.609, 2.054, 5.356], [2.963, 7.455, 6.038], [3.707, 5.194, 15.262], [4.731, 3.863, 5.731], [7.943, 2.441, 11.099], [4.899, 5.04, 9.561], [4.02, 1.155, 5.202], [1.687, 2.098, 11.268], [5.334, 8.419, 11.986], [4.631, 4.359, 12.989], [8.201, 5.135, 7.038], [9.337, 1.757, 5.608], [6.716, 5.608, 6.469], [0.158, 2.464, 11.707], [8.079, 3.522, 7.065], [2.84, 0.066, 7.24], [6.01, 0.874, 8.231], [6.497, 4.695, 9.69], [5.057, 2.26, 5.889], [9.622, 5.495, 6.267], [9.455, 2.176, 10.626], [6.67, 1.413, 11.302], [3.342, 8.028, 7.515], [1.396, 0.926, 5.161], [5.08, 5.308, 6.456], [2.275, 9.579, 10.767], [4.246, 3.324, 11.85], [7.493, 1.018, 7.552], [2.138, 0.573, 11.347], [8.692, 5.616, 11.183], [1.676, 6.366, 6.055], [2.686, 2.955, 12.166], [4.015, 6.818, 15.498], [9.831, 3.124, 9.35], [4.261, 6.503, 5.658], [3.373, 9.573, 9.567], [6.511, 6.118, 12.359], [0.707, 5.04, 6.405], [9.972, 9.821, 11.088], [0.707, 1.94, 7.433], [5.593, 6.973, 15.856], [5.08, 1.998, 7.502], [4.147, 3.842, 10.293], [9.536, 4.894, 23.02], [5.858, 7.609, 19.72], [10.08, 4.376, 15.877], [4.284, 2.307, 24.125], [7.784, 2.308, 24.127], [2.619, 0.916, 20.886], [6.033, 6.256, 24.5], [8.351, 9.431, 13.257], [3.509, 9.582, 18.461], [4.389, 1.475, 18.89], [9.694, 2.31, 20.673], [6.064, 2.878, 18.378], [0.78, 9.03, 22.744], [9.537, 3.451, 24.549], [4.284, 9.029, 22.741], [10.834, 7.126, 19.166], [4.861, 6.157, 18.003], [4.288, 6.308, 22.542], [10.294, 4.057, 18.82], [6.551, 1.929, 14.695], [7.778, 9.028, 22.742], [9.529, 10.142, 23.027], [7.782, 6.309, 22.542], [9.53, 1.008, 24.499], [4.646, 3.937, 19.362], [1.277, 5.445, 19.625], [6.032, 10.146, 23.03], [7.789, 3.779, 22.733], [2.533, 3.449, 24.543], [0.746, 0.914, 20.322], [9.267, 10.382, 18.261], [2.977, 1.006, 17.427], [2.905, 7.445, 16.47], [0.784, 6.31, 22.54], [6.037, 4.896, 23.018], [6.033, 1.011, 24.506], [0.781, 7.553, 24.13], [2.771, 6.953, 19.529], [4.283, 7.554, 24.13], [0.987, 9.549, 19.536], [9.528, 8.697, 24.554], [7.806, 3.128, 19.428], [2.037, 8.249, 18.086], [9.396, 10.284, 20.747], [7.621, 6.605, 20.44], [0.782, 2.306, 24.124], [2.532, 6.254, 24.496], [4.286, 3.778, 22.732], [2.532, 1.007, 24.497], [0.78, 1.059, 22.54], [4.729, 0.425, 16.343], [7.677, 1.189, 20.449], [7.779, 7.553, 24.131], [9.249, 5.033, 20.817], [0.873, 3.333, 17.164], [2.532, 10.141, 23.025], [5.448, 9.883, 19.008], [4.057, 2.403, 20.754], [5.979, 2.262, 20.828], [6.134, 5.317, 21.002], [7.654, 3.563, 16.867], [2.704, 4.598, 20.852], [4.29, 1.059, 22.542], [2.532, 8.696, 24.552], [4.449, 5.852, 20.012], [1.448, 1.85, 18.65], [7.78, 1.059, 22.543], [0.784, 3.779, 22.73], [6.029, 8.7, 24.559], [2.536, 4.893, 23.018], [9.533, 6.256, 24.498], [6.035, 3.453, 24.545], [9.313, 9.804, 15.162], [10.186, 10.315, 16.63], [8.68, 4.918, 13.724], [8.186, 7.925, 18.662], [5.064, 3.276, 16.649], [10.202, 1.609, 16.516], [4.864, 3.75, 14.9], [6.773, 0.913, 18.589], [10.518, 8.528, 17.374], [8.274, 4.695, 15.662], [7.96, 6.305, 16.337], [8.469, 8.874, 8.393], [4.22, 10.177, 13.542], [4.156, 2.181, 14.348], [6.198, 8.815, 17.503], [5.487, 0.526, 14.72], [1.589, 10.208, 16.645], [1.212, 5.242, 13.561], [9.712, 8.668, 19.377], [6.507, 4.529, 14.82], [1.933, 4.866, 17.922], [7.275, 5.658, 18.658], [6.669, 9.692, 14.63], [6.414, 7.0, 17.615], [2.402, 2.492, 16.299], [6.278, 10.142, 20.822], [9.234, 7.829, 20.913]]}, "run_times": ["melt and quench of 2 cells with the learned potential PET-MAD, 64 runs (171 atoms): 2,789 to 5,677 s each on 4 vCPUs (AMD EPYC, Intel Xeon).", "r²SCAN relaxation, 128 runs (171 atoms): 146 to 1,477 s each on 16 vCPUs (AMD EPYC, Intel Xeon).", "HSE06 single point, 4 runs (171 atoms): 483 to 1,180 s each on 16 vCPUs (AMD EPYC, Intel Xeon)."]}